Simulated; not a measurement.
{"formula": "UCo2Ge2", "space_group": "C2/m", "property": "relaxed structure and formation energy", "method": {"name": "r²SCAN", "program": "dft", "known_error": "On compounds of Pa to Cm in our tests, with or without rVV10, it missed over 50 measured formation enthalpies by 0.07 to 0.08 eV per atom and 147 volumes by 2.2% on average."}, "notes": ["A learned potential took the relaxation's first steps, and DFT finished it. No distortion of lower symmetry was looked for, except any that an order of spins or orbitals brings, so the crystal may be unstable against one.", "The values with spin–orbit coupling rest on a further run, with no atom moved and the spins started along c. All the others leave it out. With Pa to Cm we haven't tested the coupling's effect on the formation energy, which can differ much between functionals.", "The hull is built from a list of measured and predicted phases of these elements, in the same method. Most of those were relaxed by a learned potential and then loosely by DFT, which in a few left the potential's cell as it was.", "In our tests the cohesive energies of 22 transition metals missed by 0.4 eV per atom on average, and a compound carries its elements' errors in proportion.", "In our tests the cohesive energies of Th to Cm missed by up to 1 eV per atom.", "The states at the Fermi level are averaged over about 0.1 eV.", "A label such as Co1 counts that element's sites, in the structure's order.", "r²SCAN puts the magnetic metals Cr, Fe and Co too low in energy beside many of their compounds, so one that has been made can seem unstable, most of all where that element is among its competing phases. In our tests, the formation energies of CoSb, Co₂P, Zr₂Co, HfCo₂, FeGe, FeSi and Cr₃Si lay about 0.1 to 0.2 eV per atom above measured ones, but those of Pt's alloys with Cr or Fe (CrPt₃, FePt, FePt₃ and Fe₃Pt) lay about as far below.", "A partly filled 5f shell has several states in r²SCAN, and a calculation can end in one that is up to 0.1 eV per atom above the lowest, with another gap and another ranking of the magnetic orders. In our tests, r²SCAN's volumes for metals with moments on uranium ran from 4% too small to 7% too large. An order of the 5f electrons can distort a crystal far more here than it really does: in our tests it strained a cubic one by 3.5%.", "The moments on uranium are the spins alone, without the orbital moment, which opposes the spin and is usually as large or larger. The real moments on uranium, and their order, may be quite different, and in many such metals they vanish.", "Uranium has no stable isotope, so this crystal is radioactive.", "DFT can miss strong correlation in the 5f bands of uranium, so the real states at the Fermi level may be quite different.", "r²SCAN can give a metal moments that are too large, or that the real one lacks, and can choose the wrong order."], "caution": "Some of these results are doubtful; see the notes after them.", "values": {"formation_energy_eV_per_atom": -0.343, "energy_above_hull_meV_per_atom": 64, "cohesive_energy_eV_per_atom": 4.88, "band_gap_eV": 0.0, "states_at_fermi_level_per_eV_per_atom": 0.71, "unenhanced_sommerfeld_coefficient_mJ_per_K2_per_mol_of_atoms": 1.68, "density_g_per_cm3": 10.6, "volume_Å3_per_atom": 15.7, "magnetic_order": "antiferromagnetic", "kind_of_order_is_decided_in_this_method": true, "net_moment_μB_per_formula_unit": 0.0, "formation_energy_with_spin_orbit_eV_per_atom": -0.352, "band_gap_with_spin_orbit_eV": 0.0, "states_at_fermi_level_with_spin_orbit_per_eV_per_atom": 0.72, "dimensions_of_bonding": 3, "is_polar": false, "nearest_neighbours_Å": {"Co–Ge": 2.3, "U–Co": 2.91}, "neighbours": {"U": "8 Co at 2.91 to 3.34 Å and 8 Ge at 3.01 to 3.17 Å [1 more Ge at 3.44 Å]", "Co1": "4 Ge at 2.39 Å, 4 Co (2 at 2.85, 1 at 2.90 and 1 at 3.06 Å) and 4 U (2 at 3.02 and 2 at 3.07 Å)", "Co2": "5 Ge (1 at 2.30, 2 at 2.33 and 2 at 2.38 Å) and 4 U (1 at 2.91, 2 at 3.24 and 1 at 3.34 Å)", "Ge1": "4 Co (2 at 2.33 and 2 at 2.38 Å), 3 Ge (1 at 2.75 and 2 at 2.86 Å) and 4 U (2 at 3.14 and 2 at 3.17 Å)", "Ge2": "5 Co (1 at 2.30 and 4 at 2.39 Å) and 4 U (1 at 3.01, 1 at 3.06 and 2 at 3.15 Å) [1 more U at 3.44 Å]"}, "lowest_mixture_of_other_formulas": [{"formula": "U3Co4Ge7", "space_group": "I4/mmm", "share_of_atoms": 0.7, "formation_energy_eV_per_atom": -0.367, "structure_is_from": "the Materials Project"}, {"formula": "UCoGe", "space_group": "Pnma", "share_of_atoms": 0.15, "formation_energy_eV_per_atom": -0.404, "structure_is_from": "the Materials Project"}, {"formula": "Co", "share_of_atoms": 0.15}], "energy_above_that_mixture_meV_per_atom": -25}, "measured": ["Measured on UCo2Ge2 (HT modification, P4/nmm): Sommerfeld coefficient 12.4 mJ/(K²·mol of atoms).", "Measured on UCo2Ge2 (HT modification, P4/nmm): band gap 0 eV (a metal, no gap).", "Measured on UCo2Ge2 (I4/mmm): volume 15.81 Å³/atom (diffraction)."], "structure": {"cell": {"a": 5.707, "b": 5.959, "c": 9.235, "beta": 91.13}, "sites": [["U", "4i", 0.2447, 0, 0.758], ["Co", "4g", 0, 0.2566, 0], ["Co", "4i", 0.2186, 0, 0.3787], ["Ge", "4h", 0, 0.269, 0.5], ["Ge", "4i", 0.2476, 0, 0.1305]], "relaxed_in": "r²SCAN", "before_relaxation": {"source": "a calculated one from the Materials Project", "space_group": "P4/nmm", "origin_choice": 2, "cell": {"a": 4.118, "c": 9.229}, "sites": [["U", "2c", 0.25, 0.25, 0.2453], ["Co", "2a", 0.75, 0.25, 0], ["Co", "2c", 0.25, 0.25, 0.6244], ["Ge", "2b", 0.75, 0.25, 0.5], ["Ge", "2c", 0.25, 0.25, 0.8718]]}}, "notes_on_the_results": {"notes": ["The crystal's relaxation began in space group P4/nmm with 10 atoms in the primitive cell, and didn't keep that symmetry.", "The formation energy is relative to α-U, ferromagnetic fcc Co (lower in r²SCAN than its usual form) and diamond Ge.", "The crystal lies 64 meV per atom above another structure of this formula, a measured one (COD 1540087) in space group I4/mmm. That structure has a formation energy of −0.407 eV per atom and 16.0 Å³ per atom, and is listed with 5 atoms in its primitive cell. On its own mesh of k-points, that structure's gap is zero in r²SCAN.", "Against the structure on which the magnetic orders were first compared, the lowest one's relaxation strains the crystal by up to 2.6% and shifts atoms by up to 0.19 Å."]}, "run_times": {"relaxation_and_ground_state": ["r²SCAN single point, 10 runs (10 atoms): from 27 s (294 k-points, light settings) to 5.3 min (294 k-points, spin-polarised, light settings) on 4 vCPUs (AMD EPYC), summing to 18 min.", "r²SCAN single point, 12 runs (spin-polarised): from 44 s (10 atoms, 576 k-points) to 5.2 min (20 atoms, 192 k-points, light settings) on 16 vCPUs, summing to 22 min.", "r²SCAN relaxation, 5 runs (spin-polarised): from 2.2 min (10 atoms, 256 k-points, 9 steps) to 15 min (20 atoms, 128 k-points, 11 steps) on 16 vCPUs (AMD EPYC), summing to 35 min.", "r²SCAN single point with band energies (20 atoms, 288 k-points, bands at 209 k-points, spin-polarised): 4.2 min on 16 vCPUs (AMD EPYC).", "r²SCAN single point with density of states (20 atoms, 60 k-points, 480-point k-mesh for the density of states, spin-polarised): 93 s on 16 vCPUs (AMD EPYC).", "r²SCAN+SOC single point with density of states (20 atoms, 60 k-points, 480-point k-mesh for the density of states): 23 min on 16 vCPUs (AMD EPYC).", "Together these used 24 vCPU-hours."]}}